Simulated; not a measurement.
{"formula": "Pd2Pt3", "space_group": "I4/mmm", "property": "band gap", "method": {"name": "HSE06, without phonons or spin–orbit coupling", "program": "dft", "known_error": "In our tests HSE06 closed several narrow gaps, of up to 0.3 eV, and an optical one of 0.75 eV. A zero can also be false where the real crystal has a lower symmetry."}, "notes": ["The remaining notes are on the crystal's structure and ground state.", "r²SCAN can give a metal moments that are too large, or that the real one lacks, and can choose the wrong order."], "caution": "The crystal's structure or ground state is in some doubt; see the notes after the results.", "structure": {"cell": {"a": 2.774, "c": 19.675}, "sites": [["Pd", "4e", 0, 0, 0.4001], ["Pt", "2a", 0, 0, 0], ["Pt", "4e", 0, 0, 0.1997]], "relaxed_in": "r²SCAN", "starting_structure": "a calculated one from the Alexandria database"}, "values": {"band_gap_eV": 0.0}, "ground_state": {"method": "r²SCAN", "program": "dft", "energy_above_hull_meV_per_atom": 13, "band_gap_eV": 0.0, "band_gap_with_spin_orbit_eV": 0.0, "magnetic_order": "ferromagnetic"}, "notes_on_the_results": {"notes": ["Neither spin has a gap at the Fermi level in HSE06.", "HSE06's result is from a start with a U on the d or f orbitals (but none in the result), which ends 30 meV per atom below the usual start, with no atom moved.", "The remaining notes are on the crystal's structure and ground state.", "The moments vanish in a run with spin–orbit coupling, so the magnetic order that is given may exist only without it."]}, "run_times": {"this_property": ["HSE06 single point with band energies, 2 runs (5 atoms, 200 k-points, bands at 9 k-points, spin-polarised): 2.8 to 3.6 min each on 16 vCPUs (AMD EPYC).", "HSE06 single point (5 atoms, 200 k-points, spin-polarised): 30 s on 16 vCPUs (AMD EPYC).", "Together these used 1.8 vCPU-hours."]}}